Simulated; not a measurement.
{"material": "amorphous Hf₆₈La₃₂ oxynitride with 49% N", "family": "amorphous high-κ oxides", "design": {"base": "Hf", "second": "La", "second_percent": 32, "third": null, "third_percent": 0, "fourth": null, "fourth_percent": 0, "nitrogen": 49}, "nominal_atomic_percent": {"Hf": 27.44, "La": 12.91, "N": 29.23, "O": 30.42}, "method": "One cell of this glass, which learned potentials quenched from the melt and DFT then relaxed. One cell's values scatter about the glass's. Springs kept the hot anions from pairing. So fast a quench leaves more disorder than a real glass has, and the composition may really crystallise or unmix. VASP then calculated the cells in r²SCAN+rVV10 at one k-point, without spin. A cell counts as relaxed if no force is over 0.15 eV/Å. A learned potential proposes how the ions follow a strain or a field, and directions in which it slides are pinned. That can leave one cell's modulus a fifth too high. The moduli are Voigt's averages, an upper bound. Neighbours are counted within 1.32 times the cation's usual distance to its three nearest anions, and their means are over the cations. The mean bond length averages each kind of bond's median. The formation energy is from the elements' crystals and molecules, whose runs had their own cutoff and k-meshes, with no correction. The electrons' responses are plain r²SCAN's. The spectrum is of independent electrons on a finer mesh, with the empty bands raised by HSE06's shift. Tauc's line is fitted where α is 30,000 to 200,000 per cm, and no gap is given where it ends well below the cells' lowest transitions. The index is at 633 nm, from ε∞ in a finite field, with that spectrum's dispersion.", "check_against_measurements": {"summary": "Against measurements on dense films and bulk glasses of oxides and oxynitrides, this method's mean error, and its root-mean-square error in a change, were: density 1% low and 5% (45 cases); Young's modulus 18% low and 21% (29 cases); index 1% high and 3% (34 cases); dielectric constant κ 3% low and 37% (76 cases); Tauc gap 13% low and 23% (31 cases, and 1 with no value). Over amorphous materials of all sorts, they were 1% high and 2% for 50 bond lengths, and 1% high and 13% for 53 coordination numbers. No formation energy or thermal conductivity was compared.", "properties": {"density": {"bar": "met", "least_change_taken_as_resolved": "12%"}, "Young's modulus": {"bar": "missed, with an error in a change of 21% (23% among films), against a bar of 11% and 64% for predicting no change", "least_change_taken_as_resolved": "26%"}, "refractive index": {"bar": "missed, with an error in a change of 4.1% among films, against a bar of 3.5% and 19% for predicting no change", "least_change_taken_as_resolved": "7%"}, "dielectric constant κ": {"bar": "missed, with an error in a change of 37% (45% among films), against a bar of 15% and 90% for predicting no change", "least_change_taken_as_resolved": "57%"}, "Tauc gap": {"bar": "missed, with an error in a change of 23%, against a bar of 9% and 39% for predicting no change", "least_change_taken_as_resolved": "26%"}, "mean bond length": {"bar": "missed, with an error in a change of 2.7% among films, against a bar of 2% and 22% for predicting no change", "least_change_taken_as_resolved": "4%"}, "mean coordination number": {"bar": "missed, with an error in a change of 13% (15% among films), against a bar of 10% and 69% for predicting no change", "least_change_taken_as_resolved": "17%"}}}, "known_limit": "In the comparison with measurements, five of nine films with much La or Zr had a calculated κ of 1.6 to 1.8 times the measured one, though two of LaLuO₃ had a third too little. So a rise in κ that comes from adding either may not be real.", "atoms_in_the_cell": {"Hf": 27, "La": 13, "N": 29, "O": 30}, "density_g_per_cm3": 8.377, "youngs_modulus_gpa": 99.625, "mean_coordination": 5.55, "mean_bond_length_angstrom": 2.229, "formation_energy_ev_per_atom": -2.679, "bulk_modulus_gpa": 97.517, "shear_modulus_gpa": 37.461, "failures": [], "structure_from_the_learned_potential": {"cubic_cell_side_angstrom": 11.39, "positions_angstrom": {"Hf": [[11.227, 5.507, 0.303], [5.167, 9.604, 3.558], [4.924, 6.242, 2.745], [0.584, 2.121, 9.884], [2.886, 2.017, 7.259], [8.777, 1.875, 10.745], [0.569, 5.425, 5.576], [2.745, 11.24, 9.582], [9.829, 7.703, 5.427], [9.23, 2.087, 7.484], [11.212, 10.202, 0.272], [5.194, 9.57, 0.509], [9.334, 5.713, 8.362], [9.993, 4.736, 3.24], [2.095, 10.96, 3.303], [10.269, 10.241, 3.591], [0.049, 11.25, 6.641], [11.243, 1.995, 1.516], [9.139, 1.954, 4.329], [3.513, 10.546, 6.302], [6.187, 6.347, 10.748], [7.712, 10.806, 5.809], [7.795, 0.112, 1.841], [1.993, 7.998, 6.978], [0.903, 1.976, 4.621], [3.988, 4.845, 6.026], [1.223, 5.458, 8.595]], "La": [[7.424, 5.314, 5.291], [4.0, 1.086, 1.116], [5.517, 1.814, 4.875], [6.387, 3.863, 8.519], [1.296, 7.678, 3.081], [9.38, 9.386, 8.685], [2.496, 7.745, 11.015], [3.207, 3.877, 10.838], [6.171, 0.12, 8.974], [8.818, 7.917, 1.485], [6.133, 7.885, 7.442], [2.524, 4.1, 2.803], [7.007, 3.562, 1.674]], "N": [[7.552, 6.382, 9.214], [1.632, 10.032, 7.103], [4.536, 10.983, 10.629], [10.666, 1.89, 5.963], [8.168, 3.672, 3.788], [3.957, 0.416, 7.943], [6.667, 9.646, 1.953], [0.445, 11.252, 4.536], [5.674, 10.79, 5.19], [0.562, 3.504, 0.415], [8.563, 0.003, 3.856], [5.026, 7.94, 10.702], [4.572, 3.101, 6.856], [10.026, 8.251, 3.444], [0.631, 7.485, 5.486], [7.325, 9.935, 7.697], [1.839, 1.493, 2.57], [4.719, 4.685, 4.079], [10.949, 0.77, 11.125], [2.365, 5.825, 6.871], [3.112, 6.333, 1.971], [10.89, 2.857, 3.395], [9.843, 5.67, 5.066], [9.008, 1.921, 1.452], [7.757, 1.47, 6.035], [9.549, 5.572, 1.446], [3.827, 10.134, 1.989], [2.806, 1.024, 5.44], [2.502, 1.534, 10.629]], "O": [[1.93, 3.525, 8.741], [7.763, 7.582, 5.692], [1.927, 3.72, 5.205], [9.584, 10.347, 1.643], [1.456, 7.513, 8.812], [9.911, 0.187, 8.008], [0.452, 7.364, 0.874], [9.902, 8.958, 10.865], [0.637, 5.43, 3.416], [11.134, 4.92, 7.373], [1.83, 5.628, 10.575], [10.698, 5.669, 9.802], [9.828, 7.437, 7.574], [5.622, 5.645, 6.851], [8.408, 4.164, 7.338], [5.304, 7.7, 3.989], [6.469, 6.07, 1.378], [7.624, 0.22, 11.082], [6.183, 1.319, 2.433], [1.525, 9.896, 10.587], [9.835, 9.893, 5.888], [3.115, 9.588, 4.462], [3.958, 8.587, 6.963], [1.16, 1.03, 8.234], [7.496, 3.44, 10.857], [10.1, 2.76, 9.288], [4.382, 3.391, 1.38], [7.666, 1.833, 8.849], [0.719, 9.992, 2.16], [5.008, 4.99, 9.994]]}}, "structure_relaxed_by_dft": {"cubic_cell_side_angstrom": 11.419, "positions_angstrom": {"Hf": [[11.285, 5.537, 0.31], [5.197, 9.618, 3.542], [4.945, 6.241, 2.76], [0.583, 2.125, 9.851], [2.891, 2.037, 7.251], [8.786, 1.825, 10.773], [0.573, 5.43, 5.616], [2.733, 11.251, 9.546], [9.852, 7.719, 5.458], [9.257, 2.105, 7.495], [11.232, 10.248, 0.285], [5.281, 9.618, 0.47], [9.355, 5.733, 8.406], [10.03, 4.749, 3.255], [2.11, 10.997, 3.286], [10.31, 10.265, 3.621], [0.062, 11.253, 6.647], [11.321, 2.009, 1.5], [9.15, 1.961, 4.308], [3.558, 10.585, 6.279], [6.212, 6.332, 10.818], [7.715, 10.856, 5.81], [7.828, 0.096, 1.862], [2.017, 8.031, 7.006], [0.889, 1.98, 4.641], [3.999, 4.873, 6.076], [1.204, 5.501, 8.642]], "La": [[7.459, 5.313, 5.341], [4.014, 1.078, 1.06], [5.525, 1.852, 4.864], [6.415, 3.877, 8.567], [1.287, 7.689, 3.109], [9.396, 9.439, 8.694], [2.499, 7.809, 11.059], [3.173, 3.898, 10.871], [6.161, 0.15, 8.947], [8.889, 7.947, 1.484], [6.151, 7.909, 7.478], [2.547, 4.097, 2.844], [7.026, 3.537, 1.673]], "N": [[7.546, 6.369, 9.255], [1.664, 10.075, 7.154], [4.508, 10.967, 10.587], [10.676, 1.883, 5.949], [8.195, 3.704, 3.782], [3.954, 0.429, 7.913], [6.714, 9.644, 1.971], [0.465, 11.275, 4.543], [5.684, 10.828, 5.19], [0.595, 3.53, 0.403], [8.596, 11.407, 3.887], [5.032, 7.923, 10.82], [4.599, 3.123, 6.893], [10.048, 8.27, 3.468], [0.634, 7.493, 5.516], [7.332, 9.974, 7.713], [1.846, 1.501, 2.537], [4.711, 4.702, 4.118], [10.96, 0.801, 11.155], [2.355, 5.844, 6.915], [3.107, 6.354, 2.026], [10.916, 2.852, 3.381], [9.869, 5.675, 5.1], [9.0, 1.886, 1.464], [7.751, 1.481, 6.032], [9.602, 5.578, 1.457], [3.885, 10.179, 1.949], [2.82, 1.027, 5.425], [2.511, 1.53, 10.591]], "O": [[1.89, 3.56, 8.779], [7.783, 7.585, 5.718], [1.931, 3.701, 5.278], [9.637, 10.396, 1.671], [1.473, 7.552, 8.846], [9.954, 0.205, 8.012], [0.432, 7.425, 0.884], [9.899, 9.033, 10.884], [0.65, 5.426, 3.466], [11.142, 4.971, 7.411], [1.822, 5.682, 10.622], [10.71, 5.692, 9.855], [9.836, 7.467, 7.609], [5.635, 5.674, 6.883], [8.437, 4.172, 7.385], [5.322, 7.712, 3.983], [6.497, 6.014, 1.411], [7.588, 0.186, 11.123], [6.194, 1.29, 2.445], [1.501, 9.938, 10.605], [9.879, 9.916, 5.9], [3.147, 9.631, 4.43], [3.986, 8.626, 6.967], [1.151, 1.056, 8.2], [7.502, 3.406, 10.876], [10.115, 2.756, 9.309], [4.373, 3.384, 1.385], [7.704, 1.817, 8.865], [0.729, 10.02, 2.175], [5.028, 4.98, 10.064]]}}, "run_times": ["melt and quench on the learned potential PET-MAD-S 1.6 (with VASP's single points, to correct its pressure), 6 runs (97 to 99 atoms): 5,363 to 14,465 s each on 4 vCPUs (AMD EPYC, Intel Xeon).", "r²SCAN+rVV10 relaxation in VASP, 6 runs (97 to 99 atoms): 1,068 to 3,052 s each on 16 vCPUs (AMD EPYC, Intel Xeon).", "r²SCAN response to a field in VASP, 4 runs (97 to 99 atoms): 1,915 to 5,425 s each on 16 vCPUs (AMD EPYC, Intel Xeon).", "r²SCAN+rVV10 force constants in VASP, 4 runs (97 to 99 atoms): 941 to 6,915 s each on 16 vCPUs (AMD EPYC, Intel Xeon).", "r²SCAN+rVV10 elastic constants in VASP, 6 runs (97 to 99 atoms): 1,472 to 3,441 s each on 16 vCPUs (AMD EPYC, Intel Xeon).", "HSE06 levels in VASP, 4 runs (97 to 99 atoms): 484 to 951 s each on 16 vCPUs (AMD EPYC).", "r²SCAN optical spectrum in VASP, 4 runs (97 to 99 atoms): 1,220 to 1,842 s each on 16 vCPUs (AMD EPYC, Intel Xeon)."]}